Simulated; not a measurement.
{"formula": "LaBiOS2", "space_group": "P4/nmm", "property": "one free layer's structure and bands, and the energy to peel it off the crystal", "method": {"name": "r²SCAN+rVV10, with HSE06 for the gap that is marked so", "program": "dft", "known_error": "In our tests its exfoliation energies lay within the wide scatter of measurements for three crystals and 35% under the one measurement for a fourth, the gaps of 11 monolayers were on average a fifth narrower than tunnelling spectra give on a substrate (which itself narrows them), and the ionisation energies of three dichalcogenides were within 0.15 eV of the usual values on a substrate, so that with the narrow gaps their affinities came out 0.4 to 0.6 eV too large, while wide-gap BN's ionisation energy was 1.5 eV too small. Those tests were all without HSE06."}, "notes": ["The layer's other figures leave out spin–orbit coupling.", "The layer was relaxed with about 14 Å of vacuum between its images, keeping its symmetry, and wasn't tested for distortions or unstable vibrations. Its cell is converged to about 0.3% by its stress, with any steps made between relaxations in fixed cells.", "The space group and the ground state are the bulk crystal's, as are the sizes of the errors in the later notes, though their warnings about the method hold for the layer too.", "The remaining notes are on the crystal's structure and ground state.", "The ground state's two gaps alone don't show whether spin–orbit coupling has inverted the bands.", "Without spin–orbit coupling, the gap in r²SCAN+rVV10 of a compound of Pb, Bi or Po can be far wider than the real one, as it is in PbTe and Bi₂Te₃.", "With spin–orbit coupling a gap in r²SCAN+rVV10 is usually too narrow, unless the bands are inverted, so it needn't be nearer the real one than the gap without."], "caution": "Some of these results are doubtful; see the notes after them.", "structure": {"free_layer": {"layer_group_in_its_standard_setting": "p4/nmm", "cell": {"a": 4.024, "b": 4.024, "gamma": 90.0}, "columns": ["element", "x", "y", "height_Å"], "atoms": [["La", 0.5, 0.5, -1.256], ["La", 0.0, 0.0, 1.256], ["Bi", 0.0, 0.0, -5.132], ["Bi", 0.5, 0.5, 5.132], ["O", 0.0, 0.5, 0.0], ["O", 0.5, 0.0, 0.0], ["S", 0.5, 0.5, -5.388], ["S", 0.0, 0.0, -2.664], ["S", 0.5, 0.5, 2.664], ["S", 0.0, 0.0, 5.388]], "relaxed_in": "r²SCAN+rVV10"}, "bulk_crystal": {"origin_choice": 2, "cell": {"a": 4.031, "c": 13.976}, "sites": [["La", "2c", 0.25, 0.25, 0.0895], ["Bi", "2c", 0.25, 0.25, 0.6303], ["O", "2a", 0.75, 0.25, 0], ["S", "2c", 0.25, 0.25, 0.3902], ["S", "2c", 0.25, 0.25, 0.8084]], "relaxed_in": "r²SCAN+rVV10", "starting_structure": "a calculated one from the Materials Project"}}, "values": {"exfoliation_energy_meV_per_Å2": 35.6, "exfoliation_energy_meV_per_atom": 58, "layer_band_gap_eV": 1.15, "layer_gap_is_direct": true, "layer_valence_top_at": "X", "layer_conduction_bottom_at": "X", "layer_band_gap_hse06_eV": 1.34, "layer_band_gap_with_spin_orbit_eV": 0.55, "layer_ionisation_energy_eV": 5.31, "layer_electron_affinity_eV": 4.17, "layer_magnetic_order": "none", "layer_thickness_between_outermost_nuclei_Å": 10.78, "layer_strain_when_freed_percent": -0.2, "layer_spacing_in_the_crystal_Å": 13.98, "shortest_contact_between_layers_Å": 3.36}, "ground_state": {"method": "r²SCAN+rVV10", "program": "dft", "energy_above_hull_meV_per_atom": 0, "magnetic_order": "none"}, "notes_on_the_results": {"notes": ["Where the edges lie is less sure than the gap, since other valleys may come close.", "In HSE06, by the DFT code, at the same positions and without spin–orbit coupling, the layer's gap is 1.34 eV, direct or nearly so. The crystal's gap in HSE06 is 1.24 eV.", "In the DFT code's r²SCAN+rVV10, the layer's gap is 0.55 eV with spin–orbit coupling and 1.15 eV without. The gaps alone don't show whether it has inverted the bands.", "The shortest contact between the crystal's layers is Bi–S, which may be partly a chemical bond, unlike those in the van der Waals crystals of our tests.", "The remaining notes are on the crystal's structure and ground state.", "Learned potentials relaxed some other structures of this formula and put them higher, and DFT didn't calculate them, so one may still be lower."]}, "run_times": {"this_property": ["r²SCAN+rVV10 single point, 9 runs (10 atoms): from 7 s (72 k-points) to 17 s (36 k-points, cell with vacuum) on 4 vCPUs, summing to 91 s.", "r²SCAN+rVV10 relaxation in a fixed cell, 3 runs (10 atoms, 36 k-points, cell with vacuum): from 25 s (3 steps) to 39 s (6 steps) on 4 vCPUs (AMD EPYC), summing to 99 s.", "r²SCAN+rVV10 single point with band energies, 2 runs (10 atoms, bands at 35 k-points, cell with vacuum): 10 s (36 k-points) and 13 s (32 k-points) on 16 vCPUs (AMD EPYC).", "r²SCAN+rVV10 single point with band energies, 10 runs (10 atoms, cell with vacuum): from 11 s (36 k-points, bands at 21 k-points) to 26 s (32 k-points, bands at 14 k-points) on 4 vCPUs, summing to 2.5 min.", "HSE06 single point with band energies, 2 runs (10 atoms): 37 s (98 k-points, bands at 1 k-point) and 3.0 min (50 k-points, bands at 3 k-points) on 16 vCPUs.", "r²SCAN+rVV10+SOC single point with band energies, 2 runs (10 atoms, 25 k-points, cell with vacuum): 25 s (bands at 11 k-points) and 2.2 min (with a search for the band edges) on 16 vCPUs (AMD EPYC).", "Together these used 2.2 vCPU-hours."]}}